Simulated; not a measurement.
{"formula": "CrSnTe4", "space_group": "Imma", "property": "Mössbauer parameters", "of": {"nucleus": "119Sn"}, "method": {"name": "r²SCAN+rVV10", "program": "dft", "known_error": "In our tests its isomer shifts missed 27 measured ones by 0.12 mm/s on average, and its splittings were typically a quarter off, and too large for tin(II)."}, "notes": ["The parameters are for atoms at rest. Velocities are for the γ ray of 23.87 keV. The splitting has the sign of eQVzz, for the excited level's tabulated quadrupole moment Q of −132 mb (Stone, IAEA, INDC(NDS)-0833, 2021).", "The hyperfine field rests on the calculated magnetic order, leaves out its orbital and dipolar parts, and isn't given as a value. At Sb in Pd₂MnSb it was 15% too large (Phys. Rev. C 13, OSTI 7362589).", "The isomer shift is against CaSnO₃ or SnO₂, from the density at the nucleus by a straight line that is fitted to the measured shifts of 27 sites. How well it ranks similar crystals hasn't been tested.", "Spin–orbit coupling is left out, which can move the gradients at and beside Sn and Te. In our tests it moved some heavy elements' by next to nothing, and Bi's in Bi₂Se₃ by over half.", "The gradients are those of the magnetic state, whose order, uneven filling of the orbitals or slight distortion can give a site a gradient or an asymmetry that the structure's symmetry forbids.", "Where the asymmetry is near 1, the signs and Vzz's axis say little.", "A range runs over a site's atoms, which the magnetic state makes differ.", "The remaining notes are on the crystal's structure and ground state.", "r²SCAN+rVV10 can give a metal moments that are too large, or that the real one lacks, and can choose the wrong order."], "caution": "The crystal's structure or ground state is in some doubt; see the notes after the results.", "structure": {"cell": {"a": 7.559, "b": 8.408, "c": 11.38}, "sites": [["Cr", "4c", 0.25, 0.25, 0.25], ["Sn", "4a", 0, 0, 0], ["Te", "8h", 0, 0.016, 0.2557], ["Te", "8i", 0.2249, 0.25, 0.4883]], "relaxed_in": "r²SCAN+rVV10", "starting_structure": "a calculated one from the Alexandria database"}, "values": {"sites": {"Sn": {"isomer_shift_mm_per_s": {"from": 2.01, "to": 2.05}, "quadrupole_splitting_mm_per_s": 0.35, "Vzz_1e21_V_per_m2": {"from": -4.05, "to": -3.83}, "asymmetry": {"from": 0.48, "to": 0.95}, "contact_hyperfine_field_T": null}}}, "ground_state": {"method": "r²SCAN+rVV10", "program": "dft", "energy_above_hull_meV_per_atom": 46, "magnetic_order": "antiferromagnetic"}, "notes_on_the_results": {"notes": ["At Sn the calculation gives a contact hyperfine field of size 0.0 to 2.8 T.", "By Löwdin's projections, Sn's valence shell holds 1.46 s and 2.28 p electrons, of which the p orbital along the axis of Vzz holds 0.78 electrons, and the two across it 0.75 each on average. These counts move charge from anions to cations, so they compare only between sites with like neighbours, and to about 0.03 electron. In our tests an imbalance of under 0.2 electron followed the gradient poorly. In a few test crystals an s electron was worth about +3.6 mm/s of shift, and a p electron −0.4.", "The remaining notes are on the crystal's structure and ground state.", "In its magnetic order, a distortion strains the crystal by up to 1.9%, which is averaged out in the structure that is given."]}, "run_times": {"this_property": ["r²SCAN+rVV10 single point with electric field gradients, 2 runs (24 atoms, spin-polarised): 3.3 min (288 k-points) and 3.5 min (144 k-points) on 16 vCPUs (Intel Xeon).", "r²SCAN+rVV10 single point (24 atoms, 160 k-points, spin-polarised): 4.5 min on 16 vCPUs (Intel Xeon).", "Together these used 3.0 vCPU-hours."]}}